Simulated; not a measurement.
{"formula": "BaNd2MnS5", "space_group": "I4/mcm", "property": "dielectric response", "method": {"name": "r²SCAN finite displacements for the vibrations and the Born charges, by forces and Berry phases, and PBEsol+U (U = 3.9 eV on Mn) perturbation theory for the electronic permittivity, at 0 K, in its magnetic order", "program": "our DFT code", "known_error": "In our tests on magnetic insulators, nearly all with a U, PBEsol's electronic permittivity on its own structures was typically 17% above the measured one (17 crystals, whose mean errors ran from 5 to 40%), and in CrN, where it stood in as it does here, both permittivities were about 35% above those of one measured film, but no tested crystal had 4f in the core."}, "notes": ["The indices and the reflectance, at normal incidence, hold well below the gap and above the vibrations, and the polarisability is by Clausius and Mossotti's relation. A single permittivity is a mean over directions, and the single index and the reflectance follow from the mean electronic permittivity. The principal indices are listed lowest first, and the birefringence is their spread.", "Tensors have x along a and y in the plane of a and b, and a Born tensor is that of the atom at its site's listed position, with a row for each direction of the field. An element's sites are numbered in the structure's order.", "The listed frequencies are harmonic, at Γ and transverse, with each degenerate set given once. Stability away from Γ wasn't calculated.", "The remaining notes are on the crystal's structure and ground state.", "Nd is calculated as trivalent, with its 4f electrons held in the core, so their moment and levels are left out. Its PAW file is pslibrary's, regenerated with an added f projector that was set by agreement with VASP.", "r²SCAN can choose the wrong magnetic order, or give one to a crystal that really has none."], "caution": "Some of these results are doubtful; see the notes after them.", "structure": {"cell": {"a": 7.911, "c": 13.772}, "sites": [["Ba", "4a", 0, 0, 0.25], ["Nd", "8h", 0.1618, 0.6618, 0], ["Mn", "4b", 0, 0.5, 0.25], ["S", "4c", 0, 0, 0], ["S", "16l", 0.1509, 0.6509, 0.3668]], "relaxed_in": "r²SCAN", "starting_structure": "a measured one from the Crystallography Open Database"}, "values": {"static_permittivity": 21.8, "electronic_permittivity": 7.38, "ionic_permittivity": 14.5, "refractive_index": 2.72, "principal_refractive_indices": [2.687, 2.731, 2.731], "birefringence": 0.044, "reflectance_below_the_gap": 0.213, "electronic_polarisability_Å3_per_formula_unit": 35.0, "static_permittivity_tensor": [[21.6, 0, 0], [0, 21.6, 0], [0, 0, 22.3]], "electronic_permittivity_tensor": [[7.46, 0, 0], [0, 7.46, 0], [0, 0, 7.22]], "born_charges_e": [{"site": "Ba", "mean": 2.87, "tensor": [[2.69, 0, 0], [0, 2.69, 0], [0, 0, 3.23]]}, {"site": "Nd", "mean": 4.12, "tensor": [[4.42, 0.27, 0], [0.27, 4.42, 0], [0, 0, 3.54]]}, {"site": "Mn", "mean": 1.89, "tensor": [[1.35, 0, 0], [0, 1.35, 0], [0, 0, 2.97]]}, {"site": "S1", "mean": -2.82, "tensor": [[-3.29, 0.33, 0], [-0.33, -3.29, 0], [0, 0, -1.88]]}, {"site": "S2", "mean": -2.55, "tensor": [[-2.39, -0.28, -0.26], [-0.28, -2.39, -0.26], [-0.31, -0.31, -2.85]]}], "infrared_active_frequencies_cm-1": [71, 77, 95, 129, 132, 138, 156, 159, 201, 211, 250, 365, 374], "permittivity_that_each_adds": [2.0, 0.09, 0.01, 5.43, 2.71, 0.82, 1.85, 0.0, 0.02, 0.9, 0.01, 0.3, 0.34], "other_optical_frequencies_cm-1": [59, 69, 73, 75, 88, 92, 116, 120, 120, 126, 128, 153, 154, 158, 159, 173, 193, 212, 216, 216, 338, 361, 371, 388], "highest_polar_longitudinal_frequency_cm-1": 406}, "ground_state": {"method": "r²SCAN", "program": "our DFT code", "energy_above_hull_meV_per_atom": 8, "magnetic_order_without_4f_moments": "antiferromagnetic"}, "notes_on_the_results": {"notes": ["Perturbation theory here doesn't take r²SCAN with spin, so the electronic permittivity is PBEsol+U's, on the same structure. HSE06 gave no electronic permittivity. The response to a field didn't converge with the k-points of our usual mesh, and no finer one was run. So PBEsol stood in for HSE06, with a U of 3.9 eV on Mn. In our tests PBEsol+U's value was 8 to 34% above HSE06's in seven magnets, and 81% in one with a narrow gap, so it doesn't compare well with another crystal's in HSE06.", "Of the 14.5 that the ions add to the mean permittivity, 5.43 comes from the vibration at 129 cm⁻¹ (kinetic energy 85% S), 2.71 from that at 132 cm⁻¹ (61% S, 20% Mn and 16% Nd) and 2.00 from that at 71 cm⁻¹ (77% Ba and 11% S). The polar vibrations' mean frequency, weighted by what each adds and taken over inverse squares, is 118 cm⁻¹.", "The lowest optical vibration's kinetic energy is 91% Ba, and the highest one's 79% S and 21% Mn.", "With so narrow a gap the electronic permittivity can be far off.", "The structure's symmetry forbids piezoelectricity.", "For comparison, the crystal was relaxed again and calculated wholly in PBEsol, with a U of 3.9 eV on Mn. Its volume there is 3.2% smaller. Its gap on the k-mesh is then 1.08 eV. That gives a mean electronic permittivity of 7.55 and a static one of 22.6, with the lowest vibration at 53 cm⁻¹. That relaxation, and any run in PBEsol with phonons or Berry phases, count in this record's times, but not in its values.", "The remaining notes are on the crystal's structure and ground state.", "Without a U, the gap in r²SCAN of a compound with moments on an open d shell can be several times too narrow."]}, "run_times": {"this_property": ["Our DFT code, r²SCAN finite-difference Γ-point phonons with their ground state (18 atoms, 32 k-points, spin-polarised): 6.7 min on 16 vCPUs (AMD EPYC).", "Our DFT code, r²SCAN single point with Berry-phase polarisation (18 atoms, 4×4×4 k-mesh, spin-polarised): 52 s on 4 vCPUs (AMD EPYC).", "Our DFT code, r²SCAN single point with Berry-phase polarisation, 13 runs (18 atoms, 4×4×4 k-mesh, spin-polarised): 21 to 52 s each on 16 vCPUs (AMD EPYC), summing to 7.6 min.", "Our DFT code, HSE06 single point (18 atoms, 16 k-points, spin-polarised): 3.0 min on 16 vCPUs (AMD EPYC).", "Our DFT code, HSE06 DFPT permittivity and Born charges with their ground state (18 atoms, 16 k-points, spin-polarised): 28 min on 32 vCPUs (AMD EPYC).", "Our DFT code, PBEsol+U single point, 3 runs (18 atoms, spin-polarised): from 15 s (3×3×3 k-mesh) to 61 s (5×5×5 k-mesh) on 4 vCPUs (AMD EPYC), summing to 2.1 min.", "Our DFT code, PBEsol+U single point with band energies, 6 runs (18 atoms, 5×5×5 k-mesh, spin-polarised): from 26 s (bands at 21 k-points) to 37 s (bands at 41 k-points) on 16 vCPUs (AMD EPYC), summing to 3.1 min.", "Our DFT code, PBEsol+U DFPT permittivity and Born charges with their ground state (18 atoms, 75 k-points, 144-point k-mesh for the field's response in a reduced basis, spin-polarised): 7.5 min on 16 vCPUs (AMD EPYC).", "Our DFT code, PBEsol+U relaxation (18 atoms, 3×3×3 k-mesh, spin-polarised, 6 steps): 1.7 min on 4 vCPUs (AMD EPYC).", "Our DFT code, PBEsol+U DFPT Γ-point phonons, permittivity and Born charges with their ground state (18 atoms, 75 k-points, 144-point k-mesh for the field's response in a reduced basis, spin-polarised): 23 min on 16 vCPUs (AMD EPYC).", "Together these used 29 vCPU-hours."]}}